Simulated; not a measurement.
{"formula": "Rb2PtF8", "space_group": "C2/m", "property": "effective masses", "method": {"name": "r²SCAN without spin–orbit coupling or phonons, as the bare bands' conductivity masses, averaged over each edge's carriers at 300 K", "program": "The DFT code and BoltzTraP2 26.3.1"}, "notes": ["A carrier's mass is the harmonic mean over directions.", "The distance to the next band is the least at one k-point, among the states within 0.1 eV of the edge.", "The masses are averaged over magnetic domains.", "Spin–orbit coupling on its heavy atoms can change the masses markedly.", "The moments are held in their order, which a real crystal may have lost at 300 K. Another order, even of nearly the same energy, can halve or double a heavy mass.", "Values are capped at 50 mₑ. A heavier mass is only rough, and the interpolation's noise can make it far too light.", "The remaining notes are on the crystal's structure and ground state.", "The magnetic orders were compared without spin–orbit coupling, which is strong on Pt, and can change which is lowest.", "r²SCAN can choose the wrong magnetic order, or give one to a crystal that really has none."], "caution": "Some of these results are doubtful; see the notes after them.", "structure": {"cell": {"a": 11.564, "b": 8.287, "c": 5.065, "beta": 113.6}, "sites": [["Rb", "4i", 0.3288, 0, 0.7021], ["Pt", "2a", 0, 0, 0], ["F", "4i", 0.0964, 0, 0.7776], ["F", "4i", 0.4334, 0, 0.3029], ["F", "8j", 0.111, 0.1595, 0.2426]], "relaxed_in": "r²SCAN", "starting_structure": "a calculated one from the Alexandria database"}, "values": {"electron_mass_mₑ": "over 50", "electron_masses_by_direction_mₑ": {"normal to the bc plane": "over 50", "along b": "over 50", "along c": "over 50"}, "electron_density_of_states_mass_mₑ": 29, "effective_density_of_conduction_states_at_300_K_per_cm3": 3.8e+21, "distance_to_the_next_conduction_band_of_its_spin_eV": 2.12, "hole_mass_mₑ": "over 50", "hole_masses_by_direction_mₑ": {"along c": "over 50", "along b": "over 50", "normal to the bc plane": "over 50"}, "hole_density_of_states_mass_mₑ": 23, "effective_density_of_valence_states_at_300_K_per_cm3": 2.7e+21, "distance_to_the_next_valence_band_of_its_spin_eV": 0.0}, "ground_state": {"method": "r²SCAN", "program": "dft", "energy_above_hull_meV_per_atom": 41, "magnetic_order": "antiferromagnetic", "kind_of_order_is_decided_in_this_method": false}, "notes_on_the_results": {"notes": ["Electrons: 1800 mₑ normal to the bc plane, 3700 along b and 4200 along c, with a harmonic mean of 2900. Their density-of-states mass, with all bands and valleys, is 28.6 mₑ. At the edge's own wavevector, the next band of its spin lies 2.13 eV higher. Among the states within 0.1 eV of the edge, that vertical distance falls to about 2.12 eV.", "Holes: 53 mₑ along c, 61 along b and 950 normal to the bc plane, with a harmonic mean of 82. Their density-of-states mass, with all bands and valleys, is 22.7 mₑ. At the edge's own wavevector, the next band of its spin lies 0.06 eV lower. Among the states within 0.1 eV of the edge, that vertical distance falls to zero.", "The gap of these bands, 0.26 eV, is well under HSE06's, 1.64, so their edges may be other states than the real ones, or have other shapes.", "The magnetic cell is twice as large as the crystal's primitive cell. That folds the bands, so the next band can be the same one, brought from another wavevector.", "The remaining notes are on the crystal's structure and ground state.", "Started from a learned potential's guess instead, DFT relaxes the crystal into another form, with space group C2/m and 17.62 Å³ per atom, which is 17 meV per atom lower, and which the energy above the hull doesn't count.", "Without a U, the gap in r²SCAN of a compound with moments on an open d shell can be several times too narrow.", "By the formula's charges, its Pt has four 5d electrons, and in an octahedron spin–orbit coupling usually leaves such an ion with no moment (J = 0). So the real crystal may well have no moments on Pt, and no order of them. In our tests K₂OsBr₆ and Ba₂YIrO₆ kept their moments even with the coupling, though both are really non-magnetic (Warzanowski et al., doi:10.1103/PhysRevB.108.125120, 2023; and Hammerath et al., arXiv:1707.06027, 2017)."], "on_the_method": {"known_error": "We have no test on magnets or on bands as narrow as its electrons' and holes', whose masses depend strongly on the functional, and whose real carriers often hop as small polarons."}}, "run_times": {"this_property": ["r²SCAN single point with band energies, 4 runs (22 atoms, 96 k-points, spin-polarised): from 32 s (bands at 62 k-points) to 2.3 min (bands at 320 k-points) on 16 vCPUs, summing to 6.4 min.", "BoltzTraP2, band interpolation and Boltzmann transport (22 atoms, 14 bands, 116 irreducible k-points): 3 s on 4 vCPUs (AMD EPYC).", "Together these used 1.7 vCPU-hours."]}}